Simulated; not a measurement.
{"fragment": "OH", "formula": "HO", "face": "Al₃Sc(111)", "about": "Part of a network of reactions for the thermal atomic layer deposition of Al3Sc on itself. The slab was cut from the crystal at rev-vdW-DF2's lattice (a = 4.094 Å), and is 7.3 Å thick, with its lowest 50% of atoms held and Al and Sc outermost. In rev-vdW-DF2 it had the lowest surface energy of 9 endings of 5 low-index faces that aren't polar, each in its smallest cell, at chemical potentials midway between those of the film's equilibria with its two neighbouring solids. In rev-vdW-DF2's tests of this slab with Cl, CO and an adatom, a finer k-mesh than the energies' moved an energy of adsorption by up to 0.03 eV (2.3%), a wider cell (where the site was the same) by 0.04 eV (2.8%), and more held layers by 0.11 eV (7.6%), where the percentages are of those energies' mean size.", "method": "Plane-wave PAW DFT. rev-vdW-DF2 made the structures and vibrations, from starts that learned potentials proposed, and r²SCAN+rVV10, optB88-vdW and RPBE are single points on those structures. optB88-vdW is close kin to rev-vdW-DF2, so their agreement shows little, and RPBE has no dispersion, so it binds large fragments too weakly. A star marks what is adsorbed. Each fragment is alone in its cell on a clean face, where a film that grows is crowded and rough. Energies are electronic, with no zero-point energy unless they say so. The slab is Al48Sc16, with its lowest 32 atoms held, in a cell of 1.16 nm² by 22.5 Å, with a dipole correction. Its k-mesh is 2×2 shifted for structures and 3×3 shifted for energies, which are extrapolated from a Gaussian smearing of 0.2 eV. Each energy had a search for lower electronic states. rev-vdW-DF2's also tested for a magnet, and the other methods have spin only where it found one. Free molecules and solids were relaxed in rev-vdW-DF2 too, in cells and meshes of their own, and each method has one cutoff for them and the slab. Atoms count as bonded within 1.22 times the sum of their covalent radii plus 0.1 Å, and hollows of different stacking aren't told apart. Wavenumbers are with the slab held still, so by the reduced mass the stretch of a bond to one of its atoms is too low, by up to about half where that atom is much the lighter.", "search": "The learned potential PET-MAD relaxed 32 starts, which were made by docking it at random sites. It then tried 16 changes to the lowest. Another learned potential relaxed 48 more starts. DFT relaxed 4 of the proposed structures.", "known_errors": ["Against 9 binding energies of H, O and small molecules on Ru, Rh and Ir, derived from measurements, the mean absolute error was 0.33 eV (29% of the mean size) in rev-vdW-DF2, 0.49 (43%) in r²SCAN+rVV10, 0.33 (29%) in optB88-vdW and 0.29 (25%) in RPBE. In rev-vdW-DF2, all of them were too strong. RPBE's error is mostly that of NH₃ and two alkanes, which it binds too weakly or not at all. In rev-vdW-DF2, 7 differences between them of over 0.2 eV (0.61 on average) were 25% off, and 100% had the right sign. So rev-vdW-DF2 missed our pass mark (0.2 eV and 25%, with differences under 50% off and 85% right in sign). Trends between faces are barely tested. No measured case had a halogen, a precursor or a large ligand, or was on Mo or a compound.", "A random 75 early fragments were searched again, about three times as hard and from another seed. In rev-vdW-DF2 that found a state over 0.1 eV lower (3% of a mean formation energy) in 6 of them, by at most 0.8 eV. The larger ones among them had had about 50 to 65 starts on PET-MAD, where later ones have 112."], "formation_energy_eV": {"reaction": "H2O(g) → OH* + 0.5 H2(g)", "rev-vdW-DF2": -1.51, "r²SCAN+rVV10": -1.62, "optB88-vdW": -1.59, "RPBE": -1.02, "range": "0.60 eV, 42% of their mean size (0.11 eV without RPBE)", "signs": "agree"}, "in_rev-vdW-DF2": {"bonded": "O to 2 Al and 1 Sc", "bonds_to_the_slab_Å": {"O1–Al(s)": [2.03, 2.03], "O1–Sc(s)": [2.19]}, "own_bonds_Å": {"O1–H2": 0.98}, "bader_charge_e": -0.94, "bader_charges_e": {"O1": -1.52, "H2": 0.58}, "work_function_eV": {"clean": 4.43, "with_it": 4.04}, "d_band_centre_of_the_bonded_atoms_when_clean_eV": 1.95, "largest_move_of_a_slab_atom_Å": 0.1, "wavenumbers_cm-1": "201 262 355 522 674 3597", "poses_and_their_eV_above_it_on_the_structures_mesh": [["O to 2 Al and 1 Sc", 0.0], ["O to 1 Al and 1 Sc", 0.06], ["O to 2 Al and 1 Sc", 0.13]], "structure_Å": "O1 0.00 0.00 1.06; H2 0.06 0.03 2.04; Sc(s) -1.59 -0.92 -0.14; Al(s) 1.38 -0.98 -0.06; Al(s) -0.14 1.69 -0.06"}, "run_times": ["a search for a fragment's poses with the learned potential PET-MAD (66 atoms): 88 s on 16 vCPUs (AMD EPYC).", "relaxations with a learned potential, and not DFT (66 atoms): 4 s on one shared H100.", "rev-vdW-DF2 relaxation of a slab, 5 runs (64 to 66 atoms): 17 to 94 s each on 16 vCPUs (AMD EPYC, Intel Xeon).", "rev-vdW-DF2 single point on a slab, with a search for lower electronic states, 4 runs (64 to 66 atoms): 12 to 177 s each on 16 vCPUs (AMD EPYC).", "r²SCAN+rVV10 single point on a slab, with a search for lower electronic states, 2 runs (64 to 66 atoms): 59 to 69 s each on 16 vCPUs (AMD EPYC).", "optB88-vdW single point on a slab, with a search for lower electronic states, 2 runs (64 to 66 atoms): 19 to 29 s each on 16 vCPUs (AMD EPYC).", "RPBE single point on a slab, with a search for lower electronic states, 2 runs (64 to 66 atoms): 16 to 25 s each on 16 vCPUs (AMD EPYC).", "rev-vdW-DF2 force constants of an adsorbate by finite differences in the DFT code (66 atoms): 81 s on 16 vCPUs (AMD EPYC)."]}